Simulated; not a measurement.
{"formula": "Sr2Rh4SnBi3", "space_group": "P-4m2", "property": "Bader charges", "method": {"name": "r²SCAN, with Bader's analysis of the density", "program": "our DFT code", "known_error": "In our tests on over 100 crystals, our DFT code's and VASP's mean charges of an element differed by 0.01 e in the median, and by about 0.3 e at most, in perchlorates, where our DFT code's match a calculation with all the electrons."}, "notes": ["Sites are numbered by element in the order of the structure's list, and are given only where an element's atoms differ by 0.05 e or more.", "A Bader charge is not an oxidation state: in a salt it's usually smaller, and in an alloy it also counts how the atoms share the space.", "Our own script averages the atoms' charges, and gives any maximum of the density on a bond between two like atoms of a non-metal or metalloid to those atoms.", "Electrons between the atoms, as in an electride, count as an atom's unless the density has a maximum there.", "The values leave out spin–orbit coupling.", "The remaining notes are on the crystal's structure and ground state.", "The magnetic orders were compared without spin–orbit coupling, which is strong on Rh, and can change which is lowest."], "caution": "The crystal's structure or ground state is in some doubt; see the notes after the results.", "structure": {"cell": {"a": 4.638, "c": 10.94}, "sites": [["Sr", "2g", 0, 0.5, 0.2487], ["Rh", "1a", 0, 0, 0], ["Rh", "1b", 0.5, 0.5, 0], ["Rh", "2g", 0, 0.5, 0.6247], ["Sn", "1c", 0.5, 0.5, 0.5], ["Bi", "1d", 0, 0, 0.5], ["Bi", "2g", 0, 0.5, 0.8708]], "relaxed_in": "r²SCAN", "starting_structure": "a calculated one from the Alexandria database"}, "values": {"mean_charges_e": {"Sr": 1.42, "Rh": -0.78, "Sn": 0.25, "Bi": 0.01}, "charges_of_unlike_sites_e": {"Rh1": -0.59, "Rh2": -0.59, "Rh3": -0.97, "Bi1": 0.07, "Bi2": -0.02}, "mean_basin_volumes_Å3": {"Sr": 19.5, "Rh": 23.5, "Sn": 23.0, "Bi": 26.5}}, "ground_state": {"method": "r²SCAN", "program": "our DFT code", "energy_above_hull_meV_per_atom": 43, "magnetic_order": "ferromagnetic", "kind_of_order_is_decided_in_this_method": false}, "notes_on_the_results": {"notes": ["The remaining notes are on the crystal's structure and ground state.", "The magnetic order is undecided, since the lowest states are too close to rank with confidence. DFT often gives a metal weak moments that the real one lacks, so this one's may not be real."]}, "run_times": {"this_property": ["Our DFT code, r²SCAN single point with Bader charges (10 atoms, 512 k-points, spin-polarised): 49 s on 16 vCPUs (AMD EPYC)."]}}